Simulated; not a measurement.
{"formula": "Y2Cu2Sn", "space_group": "Immm", "property": "Mössbauer parameters", "of": {"nucleus": "119Sn"}, "method": {"name": "r²SCAN", "program": "dft", "known_error": "In our tests its isomer shifts missed 27 measured ones by 0.12 mm/s on average, and its splittings were typically a quarter off, and too large for tin(II)."}, "notes": ["The parameters are for atoms at rest. Velocities are for the γ ray of 23.87 keV. The splitting has the sign of eQVzz, for the excited level's tabulated quadrupole moment Q of −132 mb (Stone, IAEA, INDC(NDS)-0833, 2021).", "The hyperfine field rests on the calculated magnetic order, leaves out its orbital and dipolar parts, and isn't given as a value. At Sb in Pd₂MnSb it was 15% too large (Phys. Rev. C 13, OSTI 7362589).", "The isomer shift is against CaSnO₃ or SnO₂, from the density at the nucleus by a straight line that is fitted to the measured shifts of 27 sites. How well it ranks similar crystals hasn't been tested.", "Spin–orbit coupling is left out, which can move the gradients at and beside Sn. In our tests it moved some heavy elements' by next to nothing, and Bi's in Bi₂Se₃ by over half.", "The gradients are those of the magnetic state, whose order, uneven filling of the orbitals or slight distortion can give a site a gradient or an asymmetry that the structure's symmetry forbids."], "caution": "The crystal's structure or ground state is in some doubt; see the notes after the results.", "values": {"sites": {"Sn": {"isomer_shift_mm_per_s": 1.56, "quadrupole_splitting_mm_per_s": -0.07, "Vzz_1e21_V_per_m2": 0.87, "asymmetry": 0.27, "Vzz_axis": "along b", "contact_hyperfine_field_T": null}}}, "structure": {"cell": {"a": 4.219, "b": 5.757, "c": 8.674}, "sites": [["Y", "4i", 0, 0, 0.2964], ["Cu", "4g", 0, 0.2907, 0], ["Sn", "2b", 0, 0.5, 0.5]], "relaxed_in": "r²SCAN", "starting_structure": "a calculated one from the Alexandria database"}, "ground_state": {"method": "r²SCAN", "program": "dft", "energy_above_hull_meV_per_atom": 78, "magnetic_order": "ferromagnetic", "kind_of_order_is_decided_in_this_method": false}, "notes_on_the_results": {"notes": ["At Sn the calculation gives a contact hyperfine field of +0.3 T, counted as positive along the crystal's net spin moment.", "By Löwdin's projections, Sn's valence shell holds 1.38 s and 3.47 p electrons, of which the p orbital along the axis of Vzz holds 1.14 electrons, and the two across it 1.16 each on average. These counts move charge from anions to cations, so they compare only between sites with like neighbours, and to about 0.03 electron. In our tests an imbalance of under 0.2 electron followed the gradient poorly. In a few test crystals an s electron was worth about +3.6 mm/s of shift, and a p electron −0.4.", "The remaining notes are on the crystal's structure and ground state.", "Another structure of this formula, one from Alexandria in space group Cmmm, lies 36 meV per atom below the crystal.", "The magnetic order is undecided, since the lowest states are too close to rank with confidence. DFT often gives a metal weak moments that the real one lacks, so this one's may not be real."]}, "run_times": {"this_property": ["r²SCAN single point with electric field gradients, 2 runs (5 atoms, spin-polarised): 35 s (1,944 k-points) and 91 s (4,000 k-points) on 16 vCPUs (Intel Xeon).", "r²SCAN single point (5 atoms, 864 k-points, spin-polarised): 89 s on 4 vCPUs (Intel Xeon).", "Together these used 40 vCPU-minutes."]}}